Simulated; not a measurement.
{"step": "Si• + H₂ → Si–H + H", "site": "a dangling bond on Si, backed by two Si and one O", "place": "0.4 Å into the Si from interface 4, the lower (001) face of Si under SiO₂", "stack": "HfO₂/nitrided SiO₂ on Si(001)", "series": ["the step X• + H₂ → X–H + H (X is the site's own atom), at the dangling bonds in a stack of HfO₂/nitrided SiO₂ on Si(001)"], "model": "The clean cell has 291 atoms and is 10.9 × 10.9 Å in the plane. It repeats 16 Å of Si, 6 Å of amorphous SiO₂, 11 Å of amorphous HfO₂ and 6 Å of amorphous SiO₂, with no vacuum. The cell is a periodic stack of 16 Å of Si(001), at its own r²SCAN lattice in the plane, and 11 Å of amorphous HfO₂, of about 9.5 g/cm³, with 6 Å of amorphous SiO₂ between them on each side. Each SiO₂ layer was melted with four N atoms (3.4×10¹⁴ cm⁻²) among its 14 Si, and all ended within about 2 Å of the HfO₂, bonded to both Si and Hf. The band edges are taken as the pure oxides'. The channel's two faces have 24 Si–O and 4 Si–H bonds, and 2 Si–Si between their own atoms. The film has just enough oxygen to close every shell. The learned potentials NEP89 and PET-MAD melted the film and cooled it over about 160 ps, with restraints that kept the faces' chosen bonds, the layers and a small dipole, and kept it from crystallising. It was chosen from several such quenches for a clean gap and a weak field in the channel, in r²SCAN. r²SCAN made and undid 72 defects in it, to let it settle, and relaxed its atoms and its period. A real interface has many local structures, and this is only one model.", "method": "Plane-wave PAW DFT in our DFT code, with waves that fade out about a cutoff of 510 eV and end at 561, the one k-point (¼, ¼, ¼) and 0.01 eV of Gaussian smearing. A model of springs sketched routes for this step, with its possible partners and the sides from which they meet. PET-MAD and another learned potential followed those, and proposed 4 routes. The meta-GGA r²SCAN took a single point at each one's top, and relaxed the ends of each, with all atoms free in a fixed lattice. It ran a climbing-image nudged elastic band of five inner images on 2 of them, and the one with about the lowest top is given, with a preference for the named bonds and for low ends. The screened hybrid HSE06 then relaxed that route's ends and band again. The values in the double range-separated hybrid HISS and the long-range corrected hybrid LC-ωPBE are single points on HSE06's structures. The values in r²SCAN+rVV10 and the GGA RPBE are single points on r²SCAN's structures. The periodic images of each stage's fitted dipole are removed by this study's own model of layered dielectrics. Every functional's start, top and end were solved with a search for lower electronic states. This is one step at one site of one model, and another mechanism can be lower. The energies have no vibrations, tunnelling or temperature.", "known_errors": "Against 10 measured activation energies of H₂'s reaction with dangling bonds and of the H's loss, with zero-point terms, HSE06 was 0.35 eV off on average (16% of their size). That missed our marks, but beat predicting no change between like cases. The others' mean misses were: HISS 0.36 eV (17%), r²SCAN 0.39 eV (18%). At the Si and Ge of a channel, its barriers counted from H₂ in the gas were on average 0.33 eV too low (21%), and its energies to free an H atom 0.48 eV too high (18%). Some of the measured barriers count from H₂ dissolved in the oxide, which could move that first error by 0.1 eV (6%) either way. Those are all in Si, SiGe, SiC or SiO₂, and no other material's, passivant's or step's energy was checked. In 162 cases drawn at random, a wider search from another seed found a top over 0.1 eV lower in r²SCAN for 11, by up to 1.05 eV (65% of its barrier). In 124 cases, VASP's r²SCAN barrier on the same structures differed by 0.01 eV on average (0.9%). A site alone was relaxed once from the clean stack's structure, with no search for lower forms. ", "notes": ["In HSE06 and r²SCAN the H that is given off ends bonded to Si13, and not as a free atom.", "In HSE06 the path passes a well of at least 0.35 eV, so it is more than one step, and only one of its tops was climbed.", "In r²SCAN the path passes a well of at least 0.28 eV, so it is more than one step, and only one of its tops was climbed.", "In HSE06, HISS, LC-ωPBE, r²SCAN and r²SCAN+rVV10 the end has spin or a change of bonds elsewhere in the stack. Its energy then depends on this thin cell, so no barrier or reaction energy uses it.", "In RPBE the end has a hole in the stack's own bands, or on atoms further from the site. Its energy then may depend on this thin cell, so no barrier or reaction energy uses it."], "conventions": "The reaction energy is the end's less the start's. Each is this route's own local minimum, with the reactants or the products side by side, and their lowest form can lie well under it. Atoms keep their numbers in the clean stack, but for added ones and the site's own H, which follow those, and z runs across the layers. Each near atom is given in one periodic image, so a bond may cross the cell's edge. An IAO charge is an atom's charge in our DFT code's intrinsic atomic orbitals.", "bonds_in_HSE06": {"broken": ["Si13–Si18", "H292–H293"], "formed": ["Si6–H292", "Si13–H293"]}, "barrier_eV": {"HSE06": 0.97, "HISS": 0.97, "LC-ωPBE": 0.92, "r²SCAN": 0.96, "r²SCAN+rVV10": 0.96, "RPBE": 1.15}, "eV over the neutral dangling bond alone and H₂ in the gas": {"start": {"HSE06": 0.01, "HISS": 0.0, "LC-ωPBE": 0.03, "r²SCAN": -0.03, "r²SCAN+rVV10": -0.12, "RPBE": 0.1}, "top": {"HSE06": 0.98, "HISS": 0.97, "LC-ωPBE": 0.95, "r²SCAN": 0.93, "r²SCAN+rVV10": 0.84, "RPBE": 1.25}}, "eV over the neutral passivated site alone and a free H atom": {"start": {"HSE06": -0.87, "HISS": -0.81, "LC-ωPBE": -0.74, "r²SCAN": -1.04, "r²SCAN+rVV10": -1.11, "RPBE": -0.99}, "top": {"HSE06": 0.1, "HISS": 0.16, "LC-ωPBE": 0.18, "r²SCAN": -0.08, "r²SCAN+rVV10": -0.15, "RPBE": 0.15}}, "reaction_energy_between_the_separated_parts_eV": {"HSE06": 0.88, "HISS": 0.81, "LC-ωPBE": 0.77, "r²SCAN": 1.01, "r²SCAN+rVV10": 0.99, "RPBE": 1.09}, "agreement_of_the_functionals": {"spread_of_the_barrier": "0.23 eV, or 24% of HSE06's barrier"}, "paths": {"HSE06": {"distance_along_it_angstrom": [0.0, 1.84, 3.58, 5.02, 6.31, 7.15, 8.56], "uncorrected_energy_eV": [0.0, 0.11, 0.97, 0.26, 0.1, 0.45, -0.07], "lengths_angstrom": {"Si6–H292": [3.41, 2.63, 1.54, 1.48, 1.49, 1.48, 1.48], "Si13–Si18": [2.4, 2.4, 2.41, 2.4, 2.76, 2.44, 3.37], "Si13–H293": [4.14, 3.06, 3.31, 2.87, 1.55, 2.26, 1.51], "H292–H293": [0.74, 0.75, 1.3, 2.37, 3.03, 2.81, 2.78]}}, "r²SCAN": {"distance_along_it_angstrom": [0.0, 1.65, 3.41, 5.2, 6.06, 7.52, 9.16], "uncorrected_energy_eV": [0.0, 0.09, 0.96, 0.13, -0.04, 0.24, -0.08], "lengths_angstrom": {"Si6–H292": [3.49, 2.78, 1.54, 1.49, 1.49, 1.48, 1.49], "Si13–Si18": [2.41, 2.41, 2.41, 2.57, 3.04, 2.4, 3.34], "Si13–H293": [4.06, 3.14, 3.3, 1.58, 1.53, 2.86, 1.51], "H292–H293": [0.74, 0.75, 1.33, 3.28, 2.93, 2.41, 2.81]}}}, "hydrogen's_vibrations_in_r²SCAN": {"moving_atoms_with_all_others_held": ["H292", "H293"], "harmonic_modes_per_cm": {"start": [76, 132, 161, 185, 260, 4390], "top": ["852i", 143, 327, 510, 681, 1828], "end": [610, 641, 661, 761, 2017, 2158], "H₂ in the gas": [4437]}, "zero_point_energy_to_add_eV": {"barrier": {"H": -0.106, "D": -0.075}, "top_over_H₂_in_the_gas": {"H": -0.06, "D": -0.04}, "reverse_barrier": {"H": -0.208, "D": -0.147}, "reaction_energy": {"H": 0.102, "D": 0.072}}}, "rates": {"about": "Estimates as (kT/h) exp(−barrier/kT), with any zero-point term above, and with no entropy or tunnelling. They are for atoms that already lie as at that end, so the supply of a reactant isn't in them. A barrier under 0.15 eV has none, nor has a path with no top between its ends, or an end that is held or that lies over a dip. The isotope ratio is from the harmonic partition functions of the modes above. An error of 0.1 eV is a factor of 18 at 125 °C, and of 6 at 400 °C.", "forward at 125 °C": {"log10_per_second": {"HSE06": 2.0, "HISS": 2.0, "LC-ωPBE": 2.6, "r²SCAN": 2.1, "r²SCAN+rVV10": 2.1, "RPBE": -0.3}, "spread_in_decades": 2.9, "rate_over_that_with_D_for_every_moving_H": 4.5}, "forward at 400 °C": {"log10_per_second": {"HSE06": 6.7, "HISS": 6.7, "LC-ωPBE": 7.1, "r²SCAN": 6.8, "r²SCAN+rVV10": 6.8, "RPBE": 5.3}, "spread_in_decades": 1.8, "rate_over_that_with_D_for_every_moving_H": 2.8}}, "electrons_in_HSE06": {"gap of Si, eV": 1.13, "start": {"iao_charges": {"H292": 0.0, "H293": 0.0, "Si6": 0.53}, "hirshfeld_spins": {"Si6": 0.58}, "localised orbitals over the valence edge of Si": [{"eV": -0.19, "spin": "up", "filling": 1.0, "largest_shares": {"Si6": 0.37, "Si9": 0.07, "Si16": 0.07}}]}, "top": {"iao_charges": {"H292": -0.06, "H293": -0.04, "Si6": 0.67}, "hirshfeld_spins": {"H293": 0.48, "Si6": 0.19, "H292": 0.09}, "localised orbitals over the valence edge of Si": [{"eV": 1.46, "spin": "down", "filling": 0.0, "largest_shares": {"H293": 0.15, "Si6": 0.05, "H292": 0.04, "Si5": 0.02}}]}, "end": {"iao_charges": {"H292": -0.1, "H293": -0.09, "Si6": 0.69}, "hirshfeld_spins": {"Si18": 0.46}}}, "ends_in_HSE06": {"start": [{"atom": "H292", "bonds_angstrom": {"H293": 0.745}}, {"atom": "H293", "bonds_angstrom": {"H292": 0.745}}, {"atom": "Si6", "bonds_angstrom": {"O109": 1.657, "Si9": 2.355, "Si16": 2.355}, "bond_angles_degrees": [108.7, 109.3, 110.6]}], "end": [{"atom": "H292", "bonds_angstrom": {"Si6": 1.484}}, {"atom": "H293", "bonds_angstrom": {"Si13": 1.509}}, {"atom": "Si6", "bonds_angstrom": {"H292": 1.484, "O109": 1.655, "Si9": 2.362, "Si16": 2.362}, "bond_angles_degrees": [106.8, 107.7, 107.9, 110.9, 111.4, 112.0]}]}, "near_atoms_in_HSE06_angstrom": {"start": {"H293": [-1.31, 0.28, -2.09], "H292": [-0.73, 0.62, -1.77], "Si6": [1.62, 1.36, 0.59], "O115": [-1.09, -2.45, -1.03], "Si16": [-0.11, 2.34, 1.85], "Si5": [-1.82, -2.38, 0.49], "O257": [1.26, -1.82, -2.19], "Si9": [2.62, -0.36, 1.85], "Si13": [-2.79, -0.49, 1.71], "Si243": [0.2, -3.0, -1.86], "Si21": [-1.48, 0.91, 3.13], "O109": [2.78, 2.48, 0.22], "O117": [-1.9, 3.23, -0.88], "Si7": [-1.32, 3.85, 0.53], "Si234": [2.85, -1.74, -2.41], "O112": [-3.99, 1.73, -0.52], "O119": [0.81, 0.06, -4.52], "Si275": [-3.34, 2.83, -1.49], "Si2": [-4.48, 0.81, 0.71], "O241": [3.12, -0.47, -3.38], "O124": [-3.35, 2.18, -2.96], "Si24": [1.13, 3.71, 3.33], "Si17": [3.88, 0.88, 3.41], "Si3": [3.77, 3.55, 1.01], "O283": [-4.23, -0.25, -3.34], "Si18": [-4.21, -1.74, 3.19], "O222": [-1.57, 0.97, -5.56], "Si136": [-4.51, 1.29, -3.7]}, "top, those over 0.1 Å from the start": {"H293": [0.0, 0.0, 0.0], "H292": [0.92, 0.71, -0.59]}, "end, those over 0.1 Å from the start": {"H293": [-1.52, 0.58, 0.13], "H292": [1.11, 0.88, -0.72], "Si13": [-2.36, -0.14, 1.15], "O112": [-4.22, 1.88, -0.55], "Si18": [-4.34, -1.79, 3.32]}}, "other_routes_in_r²SCAN": ["Its top lies 0.00 eV over the given one's."], "run_times": ["r²SCAN relaxation in our DFT code (291 atoms): 240 s on 16 vCPUs (AMD EPYC).", "r²SCAN single point with a search for lower states in our DFT code, 4 runs (291 to 292 atoms): 276 to 479 s each on 32 vCPUs (AMD EPYC, Intel Xeon).", "sketches of the reaction's routes from a model of springs: 3 s on 2 vCPUs (AMD EPYC).", "searches for saddles and their ends with a learned potential, and not DFT (292 atoms): 50 s on one shared H100.", "r²SCAN single point in our DFT code, 4 runs (292 atoms): 135 to 386 s each on 16 vCPUs (AMD EPYC, Intel Xeon).", "r²SCAN relaxation of a reaction's end in our DFT code, 7 runs (290 to 292 atoms): 464 to 1,833 s each on 16 vCPUs (AMD EPYC, Intel Xeon).", "search of the reaction's routes with the learned potential PET-MAD (292 atoms): 859 s on 16 vCPUs (AMD EPYC).", "r²SCAN relaxation of a reaction's end in our DFT code, 2 runs (292 atoms): 26 to 32 s each on one H100.", "r²SCAN elastic band in our DFT code, 2 runs (292 atoms): 5,714 to 7,501 s each on 32 vCPUs (Intel Xeon).", "r²SCAN single point with a search for lower states in our DFT code (290 atoms): 23 s on one H100.", "HSE06 relaxation in our DFT code (291 atoms): 523 s on 32 vCPUs (AMD EPYC).", "HSE06 single point with a search for lower states in our DFT code (291 atoms): 76 s on one H200.", "HSE06 relaxation of a reaction's end in our DFT code, 3 runs (290 to 292 atoms): 30 to 60 s each on one H100.", "HSE06 elastic band in our DFT code (292 atoms): 566 s on one H100.", "HSE06 single point with a search for lower states in our DFT code, 4 runs (290 to 292 atoms): 62 to 74 s each on one H100.", "HISS single point with a search for lower states in our DFT code, 4 runs (290 to 292 atoms): 79 to 91 s each on one H100.", "HISS single point with a search for lower states in our DFT code (291 atoms): 112 s on one H200.", "RPBE single point with a search for lower states in our DFT code, 3 runs (292 atoms): 216 to 427 s each on 32 vCPUs (AMD EPYC 9755, Intel Xeon).", "RPBE single point with a search for lower states in our DFT code, 2 runs (290 to 291 atoms): 13 to 22 s each on one H100.", "r²SCAN+rVV10 single point with a search for lower states in our DFT code, 3 runs (292 atoms): 251 to 563 s each on 32 vCPUs (AMD EPYC, AMD EPYC 9755, Intel Xeon).", "r²SCAN+rVV10 single point with a search for lower states in our DFT code, 2 runs (290 to 291 atoms): 20 to 27 s each on one H100.", "LC-ωPBE single point with a search for lower states in our DFT code, 4 runs (290 to 292 atoms): 145 to 181 s each on one H100.", "LC-ωPBE single point with a search for lower states in our DFT code (291 atoms): 7,954 s on 60 vCPUs (Intel Xeon).", "r²SCAN displacements of hydrogen in our DFT code, 2 runs (292 atoms): 1,876 to 2,690 s each on 16 vCPUs (Intel Xeon).", "r²SCAN displacements of hydrogen in our DFT code, which needed a larger machine: 232 s on 16 vCPUs (AMD EPYC 9R45).", "r²SCAN displacements of hydrogen in our DFT code (292 atoms): 856 s on 32 vCPUs (Intel Xeon)."]}